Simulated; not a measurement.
{"formula": "Mg2TiSiN4", "space_group": "Pmn2_1", "property": "relaxed structure and formation energy", "method": {"name": "r²SCAN", "program": "dft", "known_error": "On compounds other than oxides and halides in our tests, it missed measured formation enthalpies by 0.06 eV per atom and volumes by 1.6% on average. Its competing phases and elements may have used any of our builds. Put on one zero, their energies agreed within 0.13 meV per atom in nine of ten, but about one magnetic run in fifty ended in another state."}, "notes": ["A learned potential took the relaxation's first steps, and DFT finished it. No distortion of lower symmetry was looked for, except any that an order of spins or orbitals brings, so the crystal may be unstable against one.", "The hull is built from a list of measured and predicted phases of these elements, in the same method. Most of those were relaxed by a learned potential and then loosely by DFT, which in a few left the potential's cell as it was.", "In our tests the cohesive energies of 22 transition metals missed by 0.4 eV per atom on average, and a compound carries its elements' errors in proportion.", "A label such as N1 counts that element's sites, in the structure's order.", "The formation energy is relative to hcp Mg, ω-Ti (lower in r²SCAN than its usual form), diamond Si and N₂ molecules.", "Our list of phases has no other structure of this formula, so none was compared.", "The gap in r²SCAN is typically 20 to 30% too narrow, by our tests."], "structure": {"cell": {"a": 6.384, "b": 5.692, "c": 5.049}, "sites": [["Mg", "4b", 0.2486, 0.1701, 0], ["Ti", "2a", 0, 0.3459, 0.4935], ["Si", "2a", 0, 0.6657, 0.9881], ["N", "2a", 0, 0.3798, 0.1181], ["N", "2a", 0, 0.6489, 0.6422], ["N", "4b", 0.2336, 0.8111, 0.0807]], "relaxed_in": "r²SCAN", "before_relaxation": {"source": "a calculated one from the Alexandria database", "space_group": "Pmn2_1", "cell": {"a": 6.438, "b": 5.727, "c": 5.096}, "sites": [["Mg", "4b", 0.2486, 0.1711, 0], ["Ti", "2a", 0, 0.3453, 0.4935], ["Si", "2a", 0, 0.666, 0.9886], ["N", "2a", 0, 0.3805, 0.1199], ["N", "2a", 0, 0.6478, 0.6435], ["N", "4b", 0.2336, 0.8113, 0.0806]]}}, "values": {"formation_energy_eV_per_atom": -1.373, "energy_above_hull_meV_per_atom": 94, "cohesive_energy_eV_per_atom": 5.36, "band_gap_eV": 3.1, "gap_is_direct": false, "least_direct_gap_eV": 3.36, "density_g_per_cm3": 3.27, "volume_Å3_per_atom": 11.47, "magnetic_order": "none", "dimensions_of_bonding": 3, "is_polar": true, "nearest_neighbours_Å": {"Si–N": 1.75, "Ti–N": 1.88, "Mg–N": 2.04}, "neighbours": {"Mg": "4 N at 2.04 to 2.12 Å [MgN₄ tetrahedron, angles 102 to 118°]", "Ti": "4 N (1 at 1.88, 1 at 1.91 and 2 at 1.97 Å) [TiN₄ tetrahedron, angles 106 to 119°]", "Si": "4 N (2 at 1.75 and 2 at 1.77 Å) [SiN₄ tetrahedron, angles 107 to 115°]", "N1": "1 Si at 1.75 Å, 1 Ti at 1.91 Å and 2 Mg at 2.07 Å", "N2": "1 Si at 1.75 Å, 1 Ti at 1.88 Å and 2 Mg at 2.04 Å", "N3": "1 Si at 1.77 Å, 1 Ti at 1.97 Å and 2 Mg at 2.09 and 2.12 Å"}, "shortest_distances_of_other_pairs_Å": {"Mg–Si": 3.09, "Ti–Si": 3.09, "Mg–Ti": 3.12, "Mg–Mg": 3.17}, "lowest_mixture_of_other_formulas": [{"formula": "MgSiN2", "space_group": "Pna2_1", "share_of_atoms": 0.5, "formation_energy_eV_per_atom": -1.369, "structure_is_from": "the Materials Project"}, {"formula": "MgTiN2", "space_group": "R-3m", "share_of_atoms": 0.5, "formation_energy_eV_per_atom": -1.564, "structure_is_from": "the Materials Project"}], "energy_above_that_mixture_meV_per_atom": 94}, "notes_on_the_results": {"notes": ["Through its 4 N, Mg shares corners with 4 Mg (Mg–N–Mg 98 to 104°), 4 Ti and 4 Si. Through its 4 N, Ti shares corners with 8 Mg and 4 Si. Through its 4 N, Si shares corners with 8 Mg and 4 Ti.", "No moments survive from a start with parallel spins.", "The band gap is indirect, from the zone-boundary point k = (0, 0, 0.5) to the zone-boundary point k = (0, 0.5, 0). The least direct gap lies at a point near k = (0, 0.4, 0). Here k is in the reciprocal axes of the conventional cell."]}, "run_times": {"relaxation_and_ground_state": ["The learned potential PET-MAD, first guess at the structure, which DFT may not use (16 atoms): 10 s on 4 vCPUs (AMD EPYC).", "r²SCAN single point, 2 runs (16 atoms): 26 s (48 k-points, spin-polarised) and 33 s (240 k-points) on 4 vCPUs (Intel Xeon).", "r²SCAN relaxation (16 atoms, 48 k-points, 5 steps): 23 s on 4 vCPUs (Intel Xeon).", "r²SCAN single point with band energies (16 atoms, 48 k-points, bands at 93 k-points): 11 s on 16 vCPUs (AMD EPYC).", "r²SCAN single point with band energies (16 atoms, 48 k-points, bands at 26 k-points): 19 s on 4 vCPUs (Intel Xeon).", "Together these used 10 vCPU-minutes."]}}